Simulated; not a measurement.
{"formula": "HfGeO4", "space_group": "I4_1/a", "property": "relaxed structure and ground state", "method": {"name": "PBE+D3", "program": "dft", "in_general": "The crystal is relaxed with density functional theory in a plane-wave PAW code, using PBE+D3, with spin. That is PBE, a GGA functional, with the D3(BJ) correction for dispersion forces. DFT starts from a learned potential's guess (PET-MAD or PET-OMat) where that lies near the starting structure, and from the starting structure too where the guess goes far. A few collinear magnetic orders are tried wherever a moment survives, and the relaxation keeps the starting symmetry unless such an order lowers it. All this is at 0 K, for perfectly ordered crystals, without zero-point energy, spin–orbit coupling or a Hubbard U."}, "values": {"volume_Å3_per_atom": 10.48, "density_g_per_cm3": 8.32, "formation_energy_eV_per_atom": -2.624, "band_gap_eV": 4.18, "least_direct_gap_eV": 4.21, "magnetic_order": "none"}, "structure": {"origin_choice": 2, "cell": {"a": 4.879, "c": 10.561}, "sites": [["Hf", "4a", 0, 0.25, 0.125], ["Ge", "4b", 0, 0.25, 0.625], ["O", "16f", 0.1743, 0.0187, 0.2925]], "relaxed_in": "PBE+D3", "starting_structure": "a measured one from the Crystallography Open Database", "before_relaxation": {"space_group": "I4_1/a", "origin_choice": 2, "cell": {"a": 4.862, "c": 10.497}, "sites": [["Hf", "4a", 0, 0.25, 0.125], ["Ge", "4b", 0, 0.25, 0.625], ["O", "16f", 0.1739, 0.0178, 0.2919]]}}, "measured": ["Measured at an unlisted temperature: a = 4.862 Å and c = 10.497 Å (Ennaciri et al., Journal of the Less Common Metals, 1986; COD 1001684). The relaxed volume is 1.3% larger. In the measured cell, the relaxed fractional coordinates put every atom within 0.01 Å of its measured place."], "notes_on_the_results": {"notes": ["Relaxed HfGeO₄: space group I4_1/a, 12 atoms in the primitive cell, 10.48 Å³ per atom, 8.32 g/cm³", "Neighbours: Hf has 8 O (4 at 2.14 and 4 at 2.26 Å) [HfO₈ triangular dodecahedron]. Ge has 4 O at 1.79 Å [GeO₄ tetrahedron, angles 104 to 122°]. O has 1 Ge at 1.79 Å and 2 Hf at 2.14 and 2.26 Å. The shortest Hf–Ge distance is 3.45 Å, Hf–Hf 3.59 Å and Ge–Ge 3.59 Å.", "Formation energy: −2.624 eV per atom, from hcp Hf (space group P6_3/mmc), Ge (space group Fd-3m) and O₂ molecules.", "Magnetism: no moments survive from a start with parallel spins.", "Band gap (PBE+D3): 4.18 eV, indirect, from Γ to a point near k = (0.58, 0.13, 0). The least direct gap is 4.21 eV, at Γ. Here k is in the reciprocal axes of the conventional cell."]}, "run_times": {"this_calculation": ["PBE+D3 single point, 2 runs (12 atoms): 6 s (75 k-points, spin-polarised) and 8 s (288 k-points) on 4 vCPUs (AMD EPYC).", "PBE+D3 relaxation (12 atoms, 75 k-points, 5 steps): 7 s on 4 vCPUs (AMD EPYC).", "PBE+D3 single point with band energies, 3 runs (12 atoms, 75 k-points): from 5 s (bands at 18 k-points) to 8 s (bands at 80 k-points) on 4 vCPUs (AMD EPYC), summing to 18 s.", "s-dftd3, D3 dispersion energies at several volumes (12 atoms): 1 s on 4 vCPUs (AMD EPYC).", "Together these used 2.7 vCPU-minutes."]}}